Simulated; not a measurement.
{"formula": "Co5Ge3", "space_group": "Cmmm", "property": "phonon-limited electrical resistivity", "method": {"name": "An attempt at harmonic phonons and their coupling to each spin's electrons by linear response in PBEsol, without spin–orbit coupling, and then at the Boltzmann equation with the spins held as they came out, whose result our own script scales to the converged plasma energies", "program": "dft"}, "notes": ["Magnons and disorder of the spins are left out. They add to the resistivity and mix the two spins' currents, the more so the nearer the ordering temperature is, which isn't calculated here.", "These numbers are for spins that are held in order, which can itself make directions differ. If the real crystal orders only below 300 K, or not at all, then at 300 K its current isn't polarised, and any disordered moments may scatter more than the phonons do.", "It's in PBEsol since we don't run r²SCAN's linear response on magnets.", "The remaining notes are on the crystal's structure and ground state.", "r²SCAN puts the magnetic metals Cr, Fe and Co too low in energy beside many of their compounds, so one that has been made can seem unstable, most of all where that element is among its competing phases.", "r²SCAN can give a metal moments that are too large, or that the real one lacks, and can choose the wrong order."], "caution": "Some of these results are doubtful; see the notes after them.", "values": {"resistivity_300K_microohm_cm": null}, "structure": {"cell": {"a": 6.437, "b": 7.53, "c": 3.809}, "sites": [["Co", "2a", 0, 0, 0], ["Co", "4e", 0.25, 0.25, 0], ["Co", "4h", 0.2936, 0, 0.5], ["Ge", "2b", 0.5, 0, 0], ["Ge", "4j", 0, 0.2059, 0.5]], "relaxed_in": "r²SCAN", "starting_structure": "a calculated one from the Alexandria database"}, "ground_state": {"method": "r²SCAN", "program": "dft", "energy_above_hull_meV_per_atom": 97, "magnetic_order": "antiferromagnetic"}, "notes_on_the_results": {"notes": ["No value is given. PBEsol loses or turns 85% of its moments, so the response would be of another state than the ground state's. Either state may be the real one.", "The run's numbers follow all the same. They may be far off.", "The DFT code relaxed the crystal again in PBEsol, starting from the ground state's magnetic order, where its volume is 3.1% smaller and its cell's proportions change by 4%. The moments within its atoms' spheres are 85% below the ground state's. Linear response gave its harmonic phonons and their coupling to each spin's electrons, on a mesh that stands for a supercell 12 Å wide.", "With the spins held as they came out, the Boltzmann equation gives a perfect crystal 113 μΩ cm from phonons at 300 K, as the inverse of its mean conductivity. It is 130 along a, 86.3 along b and 137 along c. The mean free path, weighted by the current, is 2.53 nm. That is so short that a real crystal's resistivity would begin to saturate.", "Carriers, in PBEsol: those of each spin have a plasma energy of 1.37 eV and 0.47 states per eV per atom, with λ = 0.51 and λ_tr = 0.45. λ_tr counts each collision by how much it turns the current.", "The two spins conduct alike along every direction, so the current isn't polarised.", "By Drude's formula, the resistivity is scaled from the plasma energies on the Fermi surface's mesh to the converged ones. On half as many points along each axis of that mesh, it differs by up to 11%. For any spin that carries much of the current, the full mesh's density of states is within 3% of the converged one. The phonons' own mesh wasn't refined. At q = (0, 0, 0.25), q = (0, 1, 0.25) and q = (0.5, 0.5, 0.25) in the reciprocal axes of the cell that is given, where a distortion would double the magnetic cell, the phonons are merely interpolated, so an instability there could be missed.", "The remaining notes are on the crystal's structure and ground state.", "Another structure of this formula, one built by analogy with a form of Ni₅Ge₃, in space group C2/c, lies 19 meV per atom below the crystal."], "on_the_method": {"known_error": "It leaves out magnons and disorder of the spins, and in our tests it gave 0.24 to 0.79 times the measured resistivities of seven magnets that are ordered at 300 K, and Fe's current a polarisation of 21%, against 77% measured in a film (arXiv:2412.20531). Those runs had passed the checks that this one failed."}}, "run_times": {"this_property": ["PBEsol single point (16 atoms, 63 k-points, spin-polarised): 25 s on 4 vCPUs (Intel Xeon).", "PBEsol single point (16 atoms, 500 k-points, spin-polarised): 47 s on 16 vCPUs (Intel Xeon).", "PBEsol relaxation (16 atoms, 216 k-points, spin-polarised, 6 steps): 40 s on 16 vCPUs (Intel Xeon).", "PBEsol DFPT electron–phonon coupling with its ground state and Boltzmann resistivity (16 atoms, 216 k-points, 8-point q-mesh, 4,096-point fine k- and q-mesh, spin-polarised): 3.1 h on 60 vCPUs (Intel Xeon).", "Together these used 188 vCPU-hours."]}}